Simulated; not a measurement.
{"formula": "C4H7BrINS2", "space_group": "Cc", "property": "relaxed structure and formation energy", "method": {"name": "r²SCAN+rVV10", "program": "dft", "known_error": "On molecular and organic crystals with hydrogen in our tests, none with a Hubbard U, it put 14 formation energies 0.1 eV per atom below their measured enthalpies, and made volumes 5% too small, on average. Its competing phases and elements may have used any of our builds. Put on one zero, their energies agreed within 0.13 meV per atom in nine of ten, but about one magnetic run in fifty ended in another state."}, "notes": ["The values with spin–orbit coupling rest on a further run, with no atom moved. All the others leave it out.", "The hull is built from a list of measured and predicted phases of these elements, in the same method. Most of those were relaxed by a learned potential and then loosely by DFT, which in a few left the potential's cell as it was.", "The formation energy leaves out zero-point energy, which matters with so much hydrogen.", "The cohesive energy is relative to free atoms, and not to free molecules.", "An organic compound can lie far above the hull and still keep, since its bonds change only over high barriers.", "The groups are judged by their atoms' distances, and leave out bonds to metals.", "A label such as C1 counts that element's sites, in the structure's order.", "Our list of phases has no other structure of this formula, so none was compared.", "In a crystal of molecules, the gap in r²SCAN+rVV10 was typically 35 to 45% narrower than by G₀W₀ in our tests."], "values": {"formation_energy_eV_per_atom": -0.12, "energy_above_hull_meV_per_atom": 165, "cohesive_energy_eV_per_atom": 3.94, "band_gap_eV": 2.64, "gap_is_direct": true, "least_direct_gap_eV": 2.64, "density_g_per_cm3": 2.57, "volume_Å3_per_atom": 13.75, "magnetic_order": "none", "formation_energy_with_spin_orbit_eV_per_atom": -0.119, "band_gap_with_spin_orbit_eV": 2.6, "least_direct_gap_with_spin_orbit_eV": 2.6, "covalent_groups_of_non_metals_per_formula_unit": {"C4H7BrINS2": 1}, "dimensions_of_bonding": 0, "is_polar": true, "nearest_neighbours_Å": {"C–H": 1.09, "C–N": 1.32, "C–S": 1.7, "S–I": 2.59, "I–Br": 2.77}, "neighbours": {"C1": "2 H at 1.09 and 1.10 Å (108° apart), 1 N at 1.46 Å and 1 C at 1.52 Å (N–C–C 107°)", "C2": "2 H at 1.09 Å (109° apart), 1 C at 1.52 Å and 1 S at 1.83 Å (C–C–S 106°)", "C3": "1 N at 1.32 Å and 2 S at 1.70 and 1.73 Å", "C4": "3 H at 1.09 Å and 1 N at 1.45 Å", "H1, H2, H3, H4, H5, H6 and H7": "1 C at 1.09 to 1.10 Å", "N": "3 C (1 at 1.32, 1 at 1.45 and 1 at 1.46 Å)", "S1": "1 C at 1.70 Å and 1 I at 2.59 Å (C–S–I 104°)", "S2": "2 C at 1.73 and 1.83 Å (91° apart)", "I": "1 S at 2.59 Å and 1 Br at 2.77 Å (S–I–Br 177°)", "Br": "1 I at 2.77 Å"}, "lowest_mixture_of_other_formulas": [{"formula": "NH4Br", "space_group": "P-43m", "share_of_atoms": 0.375, "formation_energy_eV_per_atom": -0.6, "structure_is_from": "the Materials Project"}, {"formula": "CH4", "space_group": "I-43m", "share_of_atoms": 0.234, "formation_energy_eV_per_atom": -0.258, "structure_is_from": "the Materials Project"}, {"formula": "C", "share_of_atoms": 0.203}, {"formula": "S", "share_of_atoms": 0.125}, {"formula": "I2", "share_of_atoms": 0.062}], "energy_above_that_mixture_meV_per_atom": 165}, "measured": ["Measured at an unlisted temperature: a = 15.687 Å, b = 5.807 Å, c = 12.675 Å and β = 126.19° (Aragoni et al., Crystal Growth & Design, 2007; COD 4504016). The relaxed volume is 5.6% smaller. In the measured cell, the relaxed fractional coordinates put every atom but H within 0.18 Å of its measured place, and every H within 0.47 Å. A measured place of H is often rough, above all where it was found with X-rays, which hardly see H and put it too near the atom that it is bonded to.", "Measured: volume 14.56 Å³/atom (293 K, diffraction)."], "structure": {"cell": {"a": 15.274, "b": 5.824, "c": 12.001, "beta": 124.48}, "sites": [["C", "4a", 0, 0.0551, 0], ["C", "4a", 0.0308, 0.2161, 0.116], ["C", "4a", 0.3747, 0.1464, 0.3883], ["C", "4a", 0.398, 0.4084, 0.2474], ["H", "4a", 0.0469, 0.128, 0.2055], ["H", "4a", 0.0684, 0.0131, -0.0028], ["H", "4a", 0.0988, 0.322, 0.1429], ["H", "4a", 0.3144, 0.3819, 0.1677], ["H", "4a", 0.4151, 0.4083, 0.7579], ["H", "4a", 0.4475, 0.3189, 0.2218], ["H", "4a", 0.4645, 0.3943, 0.0041], ["N", "4a", 0.4215, 0.3243, 0.3753], ["S", "4a", 0.2832, 0.0142, 0.7525], ["S", "4a", 0.4179, 0.0913, 0.5539], ["I", "4a", 0.2073, 0.2844, 0.8496], ["Br", "4a", 0.1177, 0.4273, 0.4423]], "relaxed_in": "r²SCAN+rVV10", "before_relaxation": {"source": "a measured one from the Crystallography Open Database", "space_group": "Cc", "cell": {"a": 15.687, "b": 5.807, "c": 12.675, "beta": 126.19}, "sites": [["C", "4a", 0, 0.0724, 0], ["C", "4a", 0.0235, 0.2074, 0.1116], ["C", "4a", 0.3734, 0.131, 0.3927], ["C", "4a", 0.3969, 0.38, 0.2562], ["H", "4a", 0.0281, 0.1072, 0.176], ["H", "4a", 0.0635, 0.0528, 0.0046], ["H", "4a", 0.0905, 0.2863, 0.1524], ["H", "4a", 0.3315, 0.3125, 0.1857], ["H", "4a", 0.391, 0.4552, 0.7501], ["H", "4a", 0.4528, 0.3316, 0.251], ["H", "4a", 0.4742, 0.4212, 0.001], ["N", "4a", 0.42, 0.3059, 0.3804], ["S", "4a", 0.2816, 0.0337, 0.7634], ["S", "4a", 0.4183, 0.0854, 0.5526], ["I", "4a", 0.2083, 0.2987, 0.8568], ["Br", "4a", 0.122, 0.4138, 0.443]]}}, "notes_on_the_results": {"notes": ["DFT reaches this structure both by itself and after a learned potential has taken the relaxation's first steps. No distortion of lower symmetry was looked for, except any that an order of spins or orbitals brings, so the crystal may be unstable against one.", "Its volume ends 6% smaller than in the measured structure from which it began. The calculation leaves out thermal and zero-point expansion.", "The strongest bonds, judged by their lengths, form separate C₄H₇NS₂IBr groups, and the shortest contact between those is H–H at 2.43 Å. Between atoms other than H it is C–S at 3.49 Å.", "The formation energy is relative to graphite, H₂ molecules, N₂ molecules, orthorhombic S₈, solid I₂ and solid Br₂.", "No moments survive from a start with parallel spins.", "The band gap is direct, at the zone-boundary point k = (1, 0, 0). Here k is in the reciprocal axes of the conventional cell."]}, "run_times": {"relaxation_and_ground_state": ["The learned potential PET-MAD, first guess at the structure, which DFT may not use (32 atoms): 22 s on 4 vCPUs (Intel Xeon).", "r²SCAN+rVV10 single point, 3 runs (32 atoms, 24 k-points): from 8 s to 13 s (spin-polarised) on 16 vCPUs (AMD EPYC), summing to 32 s.", "r²SCAN+rVV10 relaxation, 5 runs (32 atoms): from 9 s (24 k-points, 2 steps) to 33 s (24 k-points, 12 steps) on 16 vCPUs (AMD EPYC), summing to 87 s.", "r²SCAN+rVV10 single point with band energies, 2 runs (32 atoms, 24 k-points): 8 s (bands at 5 k-points) and 20 s (bands at 66 k-points) on 16 vCPUs (AMD EPYC).", "r²SCAN+rVV10+SOC single point with band energies (32 atoms, 24 k-points, bands at 11 k-points): 26 s on 16 vCPUs (AMD EPYC).", "Together these used 48 vCPU-minutes."]}}